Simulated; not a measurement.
{"formula": "CeAc2CoO6", "space_group": "P2_1/c", "property": "Bader charges", "method": {"name": "r²SCAN+U (U = 1 eV on Ce and 2.3 eV on Co), with Bader's analysis of the density", "program": "our DFT code", "known_error": "In our tests on over 100 crystals, our DFT code's and VASP's mean charges of an element differed by 0.01 e in the median, and by about 0.3 e at most, in perchlorates, where our DFT code's match a calculation with all the electrons."}, "notes": ["A Bader charge is not an oxidation state: in a salt it's usually smaller, and in an alloy it also counts how the atoms share the space.", "Our own script averages the atoms' charges, and gives any maximum of the density on a bond between two like atoms of a non-metal or metalloid to those atoms.", "The values leave out spin–orbit coupling.", "The remaining notes are on the crystal's structure and ground state.", "In our tests on oxides, the gap in r²SCAN with a U missed measured ones by 0.5 eV on average, and was about as often too wide as too narrow.", "r²SCAN+U can choose the wrong magnetic order, or give one to a crystal that really has none."], "caution": "The crystal's structure or ground state is in some doubt; see the notes after the results.", "structure": {"cell": {"a": 5.912, "b": 6.034, "c": 10.245, "beta": 124.55}, "sites": [["Ce", "2a", 0, 0, 0], ["Co", "2d", 0.5, 0, 0.5], ["Ac", "4e", 0.2648, 0.0478, 0.7514], ["O", "4e", 0.1558, 0.0342, 0.2553], ["O", "4e", 0.2661, 0.7012, 0.0549], ["O", "4e", 0.3536, 0.2078, 0.0516]], "relaxed_in": "r²SCAN+U (U = 1 eV on Ce and 2.3 eV on Co)", "starting_structure": "a calculated one from the Alexandria database"}, "values": {"mean_charges_e": {"Ce": 2.26, "Co": 1.39, "Ac": 2.26, "O": -1.36}, "mean_basin_volumes_Å3": {"Ce": 14.9, "Co": 9.5, "Ac": 21.4, "O": 13.9}}, "ground_state": {"method": "r²SCAN+U", "program": "our DFT code", "energy_above_hull_meV_per_atom": 62, "magnetic_order": "antiferromagnetic", "kind_of_order_is_decided_in_this_method": false}, "notes_on_the_results": {"notes": ["The remaining notes are on the crystal's structure and ground state.", "The magnetic order is undecided, since the lowest states are too close to rank with confidence."]}, "run_times": {"this_property": ["Our DFT code, r²SCAN+U single point with Bader charges (20 atoms, 140 k-points, spin-polarised): 1.7 min on 16 vCPUs (Intel Xeon)."]}}